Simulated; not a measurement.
{"material": "Sc₂Sb on GaAs(110)", "family": "metallic compounds on III–V and II–VI semiconductors", "design": {"semiconductor": "GaAs", "face": "(110)", "contact": "Sc2Sb"}, "name": "Sc₂Sb on GaAs(110)", "semiconductor": "GaAs", "semiconductor_face": "(110)", "contact": "Sc2Sb", "contact_structure": "relaxed from COD 8100587", "contact_space_group": "P4/nmm", "spin": "none, so any magnetic order is left out", "terminating_element": null, "segregated_element": null, "method": "Periodic cells of alternating semiconductor and contact, each with two interfaces and its own orientation of the contact, which takes the strain. The learned potential PET-MAD chose each cell's endings and arrangement. Our DFT code then relaxed all but the semiconductor's middle in r²SCAN (PAW, 480 eV). A barrier joins r²SCAN's Fermi level to the bulk's HSE06 band edges through the electrostatic potential in that middle, with spin–orbit coupling in the valence edge. It and the interface energy are means of the cell's two interfaces. The interface energy is against the bulk semiconductor and the strained contact, whose strain energy is the learned potential's, at the chemical potentials given, which are in the middle of any range that is left free, and against the pure element for any added atoms. That with no reservoir has each cell at the potentials that favour it least, of those that the two crystals allow. A relaxation has settled once its forces are under 0.12 eV/Å and the next step promises under 0.03 eV, or once they are under 0.35 eV/Å and two steps have gained under 0.03 eV.", "check_against_measurements": {"summary": "This method failed its comparison with measurements on such contacts. Against 47 published barriers of cleanly laid contacts on III–V crystals, nearly all pure metals and two on an antimony-covered face, it was 0.30 eV off (root mean square), and 0.19 eV too low on average. The difference between two contacts on one crystal was 0.22 eV off, which is worse than the 0.17 eV of predicting none, though the difference between two semiconductors under one metal did beat that. These compounds, the ordered alloys and interface energies are unchecked. So these values are this method's, and aren't known to be a real contact's.", "properties": {}}, "notes": ["arsenic's chemical potential is against its layers as r²SCAN relaxed them, which lie much further apart than in grey arsenic", "every interface is clean and at 0 K; the search lets the outer 3 to 4 Å of each crystal mix, which for a reactive metal can take up most or all of the contact, as that may be only 11 Å thick", "the search is short and can miss the lowest arrangement, and the barriers have no image lowering or band bending", "the k-mesh is shifted to leave out the zone's centre, so states at a band's very edge aren't sampled; a negative barrier means that the Fermi level lies in the band, and its size is rough", "VASP supplied the band edges' small steps from the k-mesh to the true extrema, and the spin–orbit shift"], "caution": "Some of these results are doubtful; see the notes after them.", "electron_barrier_eV": 0.51, "hole_barrier_eV": 0.72, "hse06_band_gap_eV": 1.23, "interface_energy_J_per_m2": -0.67, "interface_energy_with_no_reservoir_J_per_m2": -0.03, "values_are": "means over the cells", "cells_without_a_result": 0, "barrier_standard_error_eV": 0.22, "barrier_standard_error_is": "from the difference between a cell's two interfaces", "chemical_potentials_against_the_elements_eV": {"Ga": -0.45, "As": -0.45, "Sc": -0.69, "Sb": -1.37}, "cells": [{"contact_face": "(001)", "contact_strains_percent": [0.8, -4.9], "area_angstrom2": 68.2, "formula": "As42Ga39Sb12Sc30", "electron_barrier_eV": 0.51, "hole_barrier_eV": 0.72, "interface_energy_J_per_m2": -0.67, "rough_electron_barriers_at_the_semiconductors_upper_and_lower_faces_from_the_field_in_its_middle_eV": [0.29, 0.73], "depth_of_the_deepest_atom_whose_bonding_differs_from_the_bulks_angstrom": 4.0, "k_mesh": [6, 2, 1], "largest_force_eV_per_angstrom": 0.044, "relaxation_settled": true, "thickest_mixed_layer_angstrom": 2.3, "contact_atoms": 42, "contact_atoms_over_3.6_angstrom_from_the_semiconductors": 23, "structure_from_the_learned_potential": {"lattice_angstrom": [[0.0, 5.671, 0.0], [-12.029, 0.0, 0.0], [-1.322, -2.781, 40.981]], "species": ["Sc", "Sc", "Sb", "Sb", "Sb", "Sb", "Sc", "Sc", "As", "As", "Sc", "As", "As", "Sc", "Sc", "Sc", "As", "Ga", "Ga", "Ga", "Ga", "As", "As", "Ga", "As", "As", "Ga", "As", "Ga", "Ga", "Ga", "Ga", "Ga", "As", "As", "As", "Ga", "As", "Ga", "As", "Ga", "As", "Ga", "As", "Ga", "As", "Ga", "As", "Ga", "As", "Ga", "As", "Ga", "As", "Ga", "As", "Ga", "As", "Ga", "As", "Ga", "As", "Ga", "As", "Ga", "As", "Ga", "As", "Ga", "As", "Ga", "As", "Ga", "As", "Ga", "As", "Ga", "As", "As", "As", "Ga", "As", "Ga", "Ga", "Ga", "As", "Ga", "Sc", "Sc", "Ga", "As", "Ga", "As", "As", "Sc", "Sc", "As", "Sc", "Sc", "Sc", "Sc", "Sc", "Sc", "Sb", "Sb", "Sb", "Sb", "Sc", "Sc", "Sc", "Sc", "Sc", "Sc", "Sc", "Sc", "Sb", "Sb", "Sb", "Sb", "Sc", "Sc", "Sc", "Sc"], "cartesian_positions_angstrom": [[-0.073, 5.028, -17.771], [-6.088, 5.115, -17.852], [-6.069, 2.276, -17.738], [-3.086, 5.051, -17.66], [-0.053, 2.194, -17.592], [-9.118, 5.079, -17.588], [-3.063, 2.216, -17.587], [-9.078, 2.246, -17.423], [-0.676, 4.979, -15.121], [-5.987, 5.065, -15.197], [-5.954, 2.283, -14.894], [-8.703, 2.238, -14.741], [-3.216, 2.156, -14.733], [-0.5, 2.247, -14.677], [-3.353, 5.025, -14.676], [-8.625, 5.001, -14.651], [-10.989, 5.927, -13.662], [-6.064, 5.902, -12.848], [-10.027, 2.621, -12.468], [-2.106, 2.855, -12.236], [-11.969, 4.164, -12.21], [-7.863, 4.35, -11.997], [-4.142, 4.356, -11.995], [-6.011, 2.674, -11.891], [-10.016, 1.399, -10.197], [-2.008, 1.43, -10.154], [-12.034, 5.582, -10.164], [-6.015, 1.41, -9.826], [-8.032, 5.674, -9.936], [-3.997, 5.698, -9.928], [-10.056, 2.788, -8.1], [-1.963, 2.812, -8.064], [-6.014, 2.908, -7.934], [-12.024, 4.273, -8.059], [-3.968, 4.236, -7.988], [-8.06, 4.229, -7.985], [0.0, 0.0, -6.015], [-2.005, 1.418, -6.015], [-8.019, 0.0, -6.015], [-10.024, 1.418, -6.015], [-4.01, 0.0, -6.015], [-6.015, 1.418, -6.015], [-10.024, 2.835, -4.01], [0.0, 4.253, -4.01], [-6.015, 2.835, -4.01], [-8.019, 4.253, -4.01], [-2.005, 2.835, -4.01], [-4.01, 4.253, -4.01], [-8.019, 0.0, -2.005], [-10.024, 1.418, -2.005], [-4.01, 0.0, -2.005], [-6.015, 1.418, -2.005], [0.0, 0.0, -2.005], [-2.005, 1.418, -2.005], [-6.015, 2.835, 0.0], [-8.019, 4.253, 0.0], [-2.005, 2.835, 0.0], [-4.01, 4.253, 0.0], [-10.024, 2.835, 0.0], [-12.029, 4.253, 0.0], [-4.01, 0.0, 2.005], [-6.015, 1.418, 2.005], [0.0, 0.0, 2.005], [-2.005, 1.418, 2.005], [-8.019, 0.0, 2.005], [-10.024, 1.418, 2.005], [-2.005, 2.835, 4.01], [-4.01, 4.253, 4.01], [-10.024, 2.835, 4.01], [-12.029, 4.253, 4.01], [-6.015, 2.835, 4.01], [-8.019, 4.253, 4.01], [0.0, 0.0, 6.015], [-2.005, 1.418, 6.015], [-8.019, 0.0, 6.015], [-10.024, 1.418, 6.015], [-4.01, 0.0, 6.015], [-6.015, 1.418, 6.015], [-7.996, 4.332, 8.055], [-0.048, 4.267, 8.053], [-10.025, 2.901, 7.965], [-4.011, 4.338, 8.124], [-5.995, 2.82, 7.955], [-1.991, 2.656, 8.073], [-8.293, 5.786, 10.185], [-10.145, 1.656, 9.998], [-11.948, 5.676, 10.125], [-2.404, 4.177, 10.29], [-5.887, 4.463, 10.274], [-2.3, 1.321, 10.286], [-5.94, 1.628, 10.192], [-7.309, 2.5, 12.188], [-4.177, 4.798, 12.387], [-1.268, 2.547, 12.398], [-4.231, 1.954, 12.399], [-7.702, -0.409, 12.795], [-10.448, 5.136, 12.513], [-10.437, 2.361, 12.612], [-1.143, 5.382, 12.735], [-4.402, 5.06, 15.031], [-7.395, 2.268, 14.965], [-1.385, 2.31, 15.088], [-10.424, 5.152, 15.153], [-7.409, 5.105, 15.667], [-4.384, 2.226, 15.567], [-10.412, 2.311, 15.661], [-1.39, 5.141, 15.668], [-2.9, 3.678, 17.815], [-11.913, 0.883, 17.861], [-8.912, 3.707, 17.847], [-5.882, 0.839, 17.806], [-2.897, 0.85, 17.842], [-11.917, 3.718, 17.867], [-8.91, 0.873, 17.838], [-5.885, 3.667, 17.794], [-4.396, 5.098, 20.042], [-1.395, 2.281, 20.058], [-10.411, 5.126, 20.069], [-7.395, 2.281, 20.016], [-1.394, 5.116, 20.533], [-10.403, 2.289, 20.535], [-7.404, 5.115, 20.455], [-4.395, 2.264, 20.49]]}, "structure_relaxed_in_r2scan": {"lattice_angstrom": [[0.0, 5.671, 0.0], [-12.029, 0.0, 0.0], [-1.289, -2.808, 41.014]], "species": ["Sc", "Sc", "Sb", "Sb", "Sb", "Sb", "Sc", "Sc", "As", "As", "Sc", "As", "As", "Sc", "Sc", "Sc", "As", "Ga", "Ga", "Ga", "Ga", "As", "As", "Ga", "As", "As", "Ga", "As", "Ga", "Ga", "Ga", "Ga", "Ga", "As", "As", "As", "Ga", "As", "Ga", "As", "Ga", "As", "Ga", "As", "Ga", "As", "Ga", "As", "Ga", "As", "Ga", "As", "Ga", "As", "Ga", "As", "Ga", "As", "Ga", "As", "Ga", "As", "Ga", "As", "Ga", "As", "Ga", "As", "Ga", "As", "Ga", "As", "Ga", "As", "Ga", "As", "Ga", "As", "As", "As", "Ga", "As", "Ga", "Ga", "Ga", "As", "Ga", "Sc", "Sc", "Ga", "As", "Ga", "As", "As", "Sc", "Sc", "As", "Sc", "Sc", "Sc", "Sc", "Sc", "Sc", "Sb", "Sb", "Sb", "Sb", "Sc", "Sc", "Sc", "Sc", "Sc", "Sc", "Sc", "Sc", "Sb", "Sb", "Sb", "Sb", "Sc", "Sc", "Sc", "Sc"], "cartesian_positions_angstrom": [[-0.065, 5.085, -17.81], [-6.066, 5.146, -17.864], [-6.078, 2.306, -17.796], [-3.066, 5.092, -17.669], [-0.062, 2.252, -17.619], [-9.105, 5.101, -17.598], [-3.069, 2.267, -17.674], [-9.081, 2.269, -17.509], [-0.706, 5.092, -15.181], [-5.987, 5.101, -15.193], [-5.956, 2.283, -14.978], [-8.696, 2.279, -14.728], [-3.237, 2.199, -14.78], [-0.533, 2.259, -14.71], [-3.37, 5.077, -14.691], [-8.618, 5.065, -14.676], [-11.015, 5.771, -13.606], [-6.054, 5.982, -12.842], [-10.221, 2.352, -12.608], [-2.071, 2.909, -12.212], [-11.898, 4.088, -12.104], [-7.819, 4.422, -12.043], [-4.124, 4.352, -11.998], [-6.01, 2.735, -11.874], [-10.026, 1.378, -10.193], [-1.994, 1.42, -10.152], [-12.036, 5.544, -10.111], [-6.02, 1.416, -9.819], [-8.026, 5.666, -9.942], [-3.998, 5.697, -9.931], [-10.053, 2.786, -8.108], [-1.975, 2.799, -8.068], [-6.008, 2.913, -7.932], [-12.031, 4.254, -8.017], [-3.967, 4.239, -7.981], [-8.055, 4.226, -7.984], [0.0, 0.0, -6.015], [-2.005, 1.418, -6.015], [-8.019, 0.0, -6.015], [-10.024, 1.418, -6.015], [-4.01, 0.0, -6.015], [-6.015, 1.418, -6.015], [-10.024, 2.835, -4.01], [0.0, 4.253, -4.01], [-6.015, 2.835, -4.01], [-8.019, 4.253, -4.01], [-2.005, 2.835, -4.01], [-4.01, 4.253, -4.01], [-8.019, 0.0, -2.005], [-10.024, 1.418, -2.005], [-4.01, 0.0, -2.005], [-6.015, 1.418, -2.005], [0.0, 0.0, -2.005], [-2.005, 1.418, -2.005], [-6.015, 2.835, 0.0], [-8.019, 4.253, 0.0], [-2.005, 2.835, 0.0], [-4.01, 4.253, 0.0], [-10.024, 2.835, 0.0], [-12.029, 4.253, 0.0], [-4.01, 0.0, 2.005], [-6.015, 1.418, 2.005], [0.0, 0.0, 2.005], [-2.005, 1.418, 2.005], [-8.019, 0.0, 2.005], [-10.024, 1.418, 2.005], [-2.005, 2.835, 4.01], [-4.01, 4.253, 4.01], [-10.024, 2.835, 4.01], [-12.029, 4.253, 4.01], [-6.015, 2.835, 4.01], [-8.019, 4.253, 4.01], [0.0, 0.0, 6.015], [-2.005, 1.418, 6.015], [-8.019, 0.0, 6.015], [-10.024, 1.418, 6.015], [-4.01, 0.0, 6.015], [-6.015, 1.418, 6.015], [-8.01, 4.292, 8.03], [-0.077, 4.286, 8.031], [-10.073, 2.89, 7.977], [-4.032, 4.336, 8.122], [-6.004, 2.787, 7.993], [-2.006, 2.664, 8.061], [-8.362, 5.666, 10.141], [-10.162, 1.6, 9.987], [-12.017, 5.699, 10.119], [-2.325, 4.226, 10.293], [-5.849, 4.504, 10.306], [-2.388, 1.385, 10.246], [-5.967, 1.66, 10.297], [-7.239, 2.648, 12.292], [-4.034, 4.852, 12.381], [-1.214, 2.524, 12.409], [-4.167, 1.99, 12.408], [-7.661, -0.262, 12.769], [-10.352, 5.165, 12.564], [-10.396, 2.388, 12.61], [-1.059, 5.372, 12.746], [-4.378, 5.081, 15.007], [-7.354, 2.313, 14.985], [-1.332, 2.317, 15.08], [-10.391, 5.183, 15.196], [-7.359, 5.139, 15.653], [-4.338, 2.246, 15.559], [-10.369, 2.339, 15.659], [-1.362, 5.15, 15.674], [-2.867, 3.687, 17.819], [-11.872, 0.898, 17.867], [-8.864, 3.738, 17.853], [-5.848, 0.859, 17.815], [-2.852, 0.868, 17.836], [-11.884, 3.737, 17.873], [-8.873, 0.897, 17.834], [-5.848, 3.687, 17.78], [-4.351, 5.112, 20.079], [-1.359, 2.298, 20.092], [-10.372, 5.141, 20.126], [-7.357, 2.299, 20.05], [-1.36, 5.132, 20.528], [-10.368, 2.309, 20.533], [-7.351, 5.132, 20.421], [-4.362, 2.277, 20.491]]}}], "notes_on_the_results": {"notes": ["in cell 1 the two interfaces together are rich in the semiconductor's anions, as the search could choose among a face's endings and add atoms; a real contact with fewer to draw on could have another barrier", "in its cell the two crystals have mixed, so the interface isn't abrupt: the barrier there is that of the mixed layer found, and not of the contact's own crystal and face, and the interface energy includes the heat of that reaction, as far as this thin cell and short search let it go", "the search could add or remove atoms at the chemical potentials given, as if from a reservoir, and the interface energy includes what that gained; had the two crystals been their only source, with pure elements left over, the same cells would give −0.03 J/m², or less if those elements reacted in turn", "the calculated gap is 0.2 to 0.4 eV narrower than the measured one"]}, "run_times": ["structure search with the learned potential PET-MAD (123 atoms): 694 s on 16 vCPUs (Intel Xeon).", "r²SCAN relaxation in our DFT code (123 atoms): 316 s on 16 vCPUs (Intel Xeon).", "r²SCAN single point in our DFT code (123 atoms): 647 s on 16 vCPUs (AMD EPYC)."]}